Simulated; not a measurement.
{"material": "amorphous In₂O₃", "defect": "P in place of In", "method": "These results are calculated by density functional theory, in the hybrid HSE06 unless a key names another functional. The film is modelled by 6 periodic cells, with no surface, which were chosen from 8 for a low energy and a wide gap. First the learned potential PET-MAD-S 1.6 quenched them from the melt at about 60 K/ps, with springs to keep hot anions from pairing. r²SCAN then aged each by keeping whichever of over 100 local disturbances lowered it, and r²SCAN+rVV10 relaxed it to zero stress. Plain r²SCAN then relaxed its atoms once more. Each site is a random In atom of a cell. The film only relaxes about the defect, and isn't melted or annealed with it, so an impurity that was there during growth may be bonded otherwise. Our plane-wave PAW DFT code relaxed each charge at fixed volume and spin, first in r²SCAN (500 eV) from distorted starts and from the neighbouring charges' structures, and then in HSE06 (450 eV) from the best of those, at the k-point (¼, ¼, ¼), with Γ too for the band edges. Spin–orbit coupling and zero-point motion are left out. Charged cells have Kumagai and Oba's correction, and vertical levels that of Gake et al., both in our own code, with the film's dielectric constants from perturbation theory in r²SCAN, at Γ in one to three of its cells. A carrier that is trapped away from the defect gets a point charge of its own, even in a neutral cell. Where such a neutral has one pair and no spin, the defect's point charge is shifted by the dipole of the ions' moves. With a distant carrier the correction is rough, and can be off by more than the error stated below.", "known_error": "In our tests, mostly on vacancies, H and main-group guests in oxides and nitrides, a site's thermodynamic level in HSE06 moved by 0.05 eV in VASP at the same structures (root mean square), by 0.2 in a cell four times as large, and by 0.2 with 60% more starts, which moved a mean of six sites by 0.1. Most hardly moved, and a few by 1 eV or more. Those starts moved HSE06's vertical levels by 0.4 eV, and formation energies in both HSE06 and r²SCAN by 0.2, apart from two sites in Si₃N₄. Where we compared them, HSE06's gaps of such cells lay from about 1.5 eV under measured ones (SiO₂ and AlN) to about 1 over (Nb₂O₅), so whether a level near an edge is in a real film's gap isn't settled.", "check_against_measurements": "In HSE06, eleven vertical levels in amorphous oxides were 0.9 eV from measured absorption, photoemission and detrapping energies (root mean square), which misses our bar of 0.6, though an absorption also has the attraction that these leave out. The error in a change was 1.2 eV, against 2.1 for predicting none. HSE06's thermodynamic levels in two silicate glasses failed against redox potentials in melts: under 80% of pairs were in order, and changes were worse than predicting none. A melt compensates each charge and these cells don't, and the errors follow the defect's charge, by about 1 eV for each unit.", "definitions": "A level is the Fermi level at which two relaxed charges are equal in energy, whatever barrier lies between them. A vertical level keeps the atoms of its first charge, and has no attraction between electron and hole. Each method's edges are its own highest filled and lowest empty levels of the same cell with nothing added. They can be tail states, and they and the film's own traps can lie on the miscoordinated atoms that a fast quench leaves. U is the level at which a charge gains an electron less that at which it loses one. It is given only at sites where every carrier is on or beside the defect, and the spin on the P changes in both steps with no bond between anions made or broken, so its mean needn't be the difference of the mean levels. A carrier counts as spread if under about half of it lies in a sphere of 15 atoms' volume. So small a cell can't hold a shallow, hydrogen-like state. A state with no unpaired electron is spin-restricted. Each method has its own state of each charge, which is the lowest that it found before any correction, except that one with a spread carrier has to be 0.7 eV lower to count, and one with a carrier trapped elsewhere 0.5 eV. Charges that weren't tried can be lower, as the film itself can trap further carriers. A bond is any contact within 0.45 Å of the covalent radii's sum that no third atom bridges at over 80°. But two cations, or two anions, that have two N or O neighbours in common count as bonded only if they share a filled orbital near the gap. Formation energies have the Fermi level at the method's own valence edge, and exchange atoms with black P and tetragonal In. They leave out what the glass itself gained, where undoing the defect shows a gain. If the P held all the change, its formal valence would be the charge plus 3.", "charges_tried": ["+2", "+1", "0", "−1"], "sites": 6, "levels": [{"charges": "+2/+1", "above_valence_edge_in_hse06_ev": null, "below_conduction_edge_in_hse06_ev": null, "above_valence_edge_by_site_in_hse06_ev": [null, null, null, null, null, null], "notes_on_hse06": ["At all 6 sites there is no value, as a carrier is spread over the cell at charge +1."]}, {"charges": "+1/0", "above_valence_edge_in_hse06_ev": null, "below_conduction_edge_in_hse06_ev": null, "above_valence_edge_by_site_in_hse06_ev": [null, null, null, null, null, null], "notes_on_hse06": ["At 5 of the 6 sites there is no value, as a carrier is spread over the cell at charge +1 and 0.", "At 1 of the 6 sites there is no value, as a carrier is spread over the cell at charge +1."]}, {"charges": "0/−1", "above_valence_edge_in_hse06_ev": null, "below_conduction_edge_in_hse06_ev": null, "above_valence_edge_by_site_in_hse06_ev": [null, null, null, null, null, null], "notes_on_hse06": ["At 5 of the 6 sites there is no value, as a carrier is spread over the cell at charge 0 and −1.", "At 1 of the 6 sites there is no value, as a carrier is spread over the cell at charge −1."]}, {"charges": "+2/0", "above_valence_edge_in_hse06_ev": {"mean": 2.64, "sites": 1}, "below_conduction_edge_in_hse06_ev": {"mean": -0.72, "sites": 1}, "above_valence_edge_by_site_in_hse06_ev": [null, null, null, null, null, 2.64], "above_valence_edge_in_r2scan_ev": {"mean": 1.77, "sites": 1}, "notes_on_hse06": ["At 5 of the 6 sites there is no value, as a carrier is spread over the cell at charge 0.", "At 1 of the 6 sites it lies above the conduction edge, so charge 0 is at best metastable.", "At 1 of the 6 sites a carrier lies mainly on the film's atoms beyond the defect's first neighbours at charge 0, in a trap that the film has anyway or that the defect made."]}], "states_in_hse06": [{"charge": "+2", "sites_where_it_is_the_lowest_of_the_charges_tried_somewhere_in_the_gap": 6, "sites_by_unpaired_electrons": {"0": 6}, "bonds_of_the_added_P": {"O": {"mean_number": 4.0, "mean_length_angstrom": 1.55}}, "formation_energy_in_r2scan_ev": {"mean": -4.78, "standard_deviation": 0.74, "sites": 6}}, {"charge": "+1", "sites_by_where_its_carriers_lie": {"some spread over the cell": 6}, "sites_where_it_is_the_lowest_of_the_charges_tried_somewhere_in_the_gap": 0}, {"charge": "0", "sites_by_where_its_carriers_lie": {"some spread over the cell": 5, "some trapped elsewhere in the film": 1}, "sites_where_it_is_the_lowest_of_the_charges_tried_somewhere_in_the_gap": 0, "sites_by_unpaired_electrons": {"0": 1}, "bonds_of_the_added_P": {"O": {"mean_number": 4.0, "mean_length_angstrom": 1.55}}, "formation_energy_in_r2scan_ev": {"mean": -0.5, "sites": 1}}, {"charge": "−1", "sites_by_where_its_carriers_lie": {"some spread over the cell": 6}, "sites_where_it_is_the_lowest_of_the_charges_tried_somewhere_in_the_gap": 0}], "film": {"cells": 6, "atoms_in_a_cell": {"In": 42, "O": 63}, "atoms_of_all_its_cells_by_number_of_bonds_in_r2scan": {"In": {"4": 3, "5": 90, "6": 153, "7": 6}, "O": {"3": 90, "4": 288}}, "density_in_r2scan_rvv10_g_per_cm3": 7.04, "static_dielectric_constant_in_r2scan": 15.31, "electronic_dielectric_constant_in_r2scan": 4.63, "gap_in_hse06_ev": 2.12, "gap_in_r2scan_ev": 1.12, "cells_found_to_trap_one_hole_stably_with_nothing_added_in_hse06": "6 of 6", "level_of_that_hole_above_valence_edge_in_hse06_ev": {"mean": 0.68, "standard_deviation": 0.09, "sites": 6}, "cells_found_to_trap_one_electron_stably_with_nothing_added_in_hse06": "0 of 6"}, "run_times": ["a batch of r²SCAN relaxations in our DFT code, 124 runs (105 atoms): 16 to 1,469 s each on 16 vCPUs (AMD EPYC, Intel Xeon).", "a batch of r²SCAN single points in our DFT code, 6 runs (105 atoms): 11 to 14 s each on 16 vCPUs (AMD EPYC).", "a batch of HSE06 relaxations in our DFT code, 43 runs (105 atoms): 110 to 823 s each on 16 vCPUs (AMD EPYC).", "a batch of HSE06 single points in our DFT code, 6 runs (105 atoms): 35 to 50 s each on 16 vCPUs (AMD EPYC).", "a further HSE06 relaxation in our DFT code (105 atoms): 943 s on 16 vCPUs (Intel Xeon)."]}